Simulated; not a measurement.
{"formula": "CaLa3In12", "space_group": "P4/mmm", "property": "orbital make-up of the electronic states", "method": {"name": "r²SCAN, with Löwdin's projections of the states", "program": "our DFT code", "known_error": "In our tests on 61 crystals, our DFT code and VASP agreed within 0.05 eV on a centre and 1 point on a share nine times in ten, but another choice of orbitals often changes a share by 10 to 60% of itself, and typically moves a centre by 0.1 eV, or by 0.3 for an early metal's d and 0.7 for a metal's p."}, "notes": ["Our DFT code projects the states on free atoms' orbitals, made orthogonal by Löwdin's method, and our own script averages over energy, so counts and shares are approximate.", "A shell's centre is the mean energy of the middle 80% of its filled states, over all its element's atoms, and its marks are the means around their 10% and 90% points. Its count includes its share of the bonds, so a formally empty shell has one too.", "Energies are from the Fermi level, and states are counted down to −12 eV, or −17 for La 5d, In 5s and In 5p. A shell may have gaps between its marks, so its centre is a mean and needn't be a level. Weight in a distant band can pull a mark far out, and the centre too.", "Densities of states are of both spins, and are converged to about 5%, except beside narrow peaks and in dips. Those at the Fermi level are averaged over about 0.1 eV, so beside a steep edge they take in its tail.", "The rest of the states lies in shells that aren't named, such as most elements' outer s, or in no orbital, as between the atoms. Most metals' empty p shells aren't projected on, so their neighbours' counts and shares take in part of that weight.", "The empty d shell of Ca is projected on for the shares, and not for the counts.", "The d shells of Ca and La are wide enough to take in part of the neighbours' states, so their weight in the filled states and at the Fermi level can be too high.", "The f shell of La is empty in the free atom, so its count is mixed in from other states, and its weight in the filled states and at the Fermi level depends much on the projection.", "These states are calculated without spin–orbit coupling, which would split In 5p."], "values": {"filled_shells": {"La 5d": {"electrons_per_atom": 2.5, "centre_eV": -2.09, "lower_mark_eV": -5.6, "upper_mark_eV": -0.4}, "La 4f": {"electrons_per_atom": 0.1, "centre_eV": -1.17, "lower_mark_eV": -3.9, "upper_mark_eV": -0.1}, "In 5s": {"electrons_per_atom": 1.2, "centre_eV": -5.13, "lower_mark_eV": -7.7, "upper_mark_eV": -2.1}, "In 5p": {"electrons_per_atom": 1.9, "centre_eV": -2.54, "lower_mark_eV": -6.6, "upper_mark_eV": -0.6}}, "states_at_the_fermi_level_per_eV_per_atom": 0.58, "mean_states_per_eV_per_atom_in_ranges_from_the_fermi_level": {"−1.5 to 0 eV": 0.6, "−0.3 to 0 eV": 0.5, "0 to 0.3 eV": 0.5, "0 to 1.5 eV": 0.51}, "shares_at_the_fermi_level_percent": {"In 5p": 48, "La 5d": 23, "In 5s": 15, "Ca 3d": 6, "La 4f": 5, "the rest": 3}, "states_at_the_fermi_level_per_eV_per_atom_of_its_element": {"Ca 3d": 0.54, "La 5d": 0.7, "La 4f": 0.16, "In 5s": 0.12, "In 5p": 0.37}}, "structure": {"cell": {"a": 4.75, "c": 18.987}, "sites": [["Ca", "1a", 0, 0, 0], ["La", "1b", 0, 0, 0.5], ["La", "2g", 0, 0, 0.2476], ["In", "1c", 0.5, 0.5, 0], ["In", "1d", 0.5, 0.5, 0.5], ["In", "2h", 0.5, 0.5, 0.2511], ["In", "4i", 0, 0.5, 0.1207], ["In", "4i", 0, 0.5, 0.374]], "relaxed_in": "r²SCAN", "starting_structure": "a calculated one from the Alexandria database"}, "ground_state": {"method": "r²SCAN", "program": "our DFT code", "energy_above_hull_meV_per_atom": 21, "magnetic_order": "none"}, "notes_on_the_results": {"notes": ["Within 1.5 eV of the Fermi level the density of states, per eV and atom and averaged over about 0.1 eV, is highest (0.84) at −1.35 eV. It stays above half of that from −1.93 to −0.53 eV, which reaches beyond those 1.5 eV. Within 1.5 eV of the Fermi level it is lowest (0.37) at −0.45 eV."]}, "run_times": {"this_property": ["Our DFT code, r²SCAN single point with density of states, 2 runs (16 atoms, 192 k-points, 784-point k-mesh for the density of states): 34 to 45 s each on 16 vCPUs (AMD EPYC).", "Of these, the runs added for the analysis of the shells (methods run: r²SCAN) used 9.1 vCPU-minutes.", "Of these, the runs added for the analysis of the Fermi level (methods run: r²SCAN) used 12 vCPU-minutes.", "A calculation may also rest on runs that weren't added for it."]}}